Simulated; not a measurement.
{"formula": "La4IrZn", "space_group": "F-43m", "property": "orbital make-up of the electronic states", "method": {"name": "r²SCAN, with Löwdin's projections of the states", "program": "our DFT code", "known_error": "In our tests on 61 crystals, our DFT code and VASP agreed within 0.05 eV on a centre and 1 point on a share nine times in ten, but another choice of orbitals often changes a share by 10 to 60% of itself, and typically moves a centre by 0.1 eV, or by 0.3 for an early metal's d and 0.7 for a metal's p."}, "notes": ["Our DFT code projects the states on free atoms' orbitals, made orthogonal by Löwdin's method, and our own script averages over energy, so counts and shares are approximate.", "A shell's centre is the mean energy of the middle 80% of its filled states, over all its element's atoms, and its marks are the means around their 10% and 90% points. Its count includes its share of the bonds, so a formally empty shell has one too.", "In our tests against measurement (in arXiv:1505.05245 and arXiv:2007.11150), r²SCAN put the d states of Zn and Cd 1.6 to 3.2 eV too high.", "Energies are from the Fermi level, and states are counted down to −12 eV, or −17 for La 5d and Zn 3d. A shell may have gaps between its marks, so its centre is a mean and needn't be a level. Weight in a distant band can pull a mark far out, and the centre too.", "Densities of states are of both spins, and are converged to about 5%, except beside narrow peaks and in dips. Those at the Fermi level are averaged over about 0.1 eV, so beside a steep edge they take in its tail.", "The rest of the states lies in shells that aren't named, such as most elements' outer s, or in no orbital, as between the atoms. Most metals' empty p shells aren't projected on, so their neighbours' counts and shares take in part of that weight.", "The d shell of La is wide enough to take in part of the neighbours' states, so its weight in the filled states and at the Fermi level can be too high.", "The f shell of La is empty in the free atom, so its count is mixed in from other states, and its weight in the filled states and at the Fermi level depends much on the projection.", "These states are calculated without spin–orbit coupling, which would split Ir 5d."], "values": {"filled_shells": {"La 5d": {"electrons_per_atom": 2.3, "centre_eV": -1.58, "lower_mark_eV": -3.6, "upper_mark_eV": -0.3}, "La 4f": {"electrons_per_atom": 0.2, "centre_eV": -1.6, "lower_mark_eV": -3.3, "upper_mark_eV": -0.2}, "Ir 5d": {"electrons_per_atom": 7.9, "centre_eV": -2.84, "lower_mark_eV": -3.4, "upper_mark_eV": -2.1}, "Zn 3d": {"electrons_per_atom": 10.0, "centre_eV": -6.9, "lower_mark_eV": -7.1, "upper_mark_eV": -6.8}}, "states_at_the_fermi_level_per_eV_per_atom": 0.7, "mean_states_per_eV_per_atom_in_ranges_from_the_fermi_level": {"−1.5 to 0 eV": 0.9, "−0.3 to 0 eV": 0.85, "0 to 0.3 eV": 0.81, "0 to 1.5 eV": 1.36}, "shares_at_the_fermi_level_percent": {"La 5d": 72, "La 4f": 7, "Ir 5d": 5, "the rest": 16}, "states_at_the_fermi_level_per_eV_per_atom_of_its_element": {"La 5d": 0.76, "La 4f": 0.075, "Ir 5d": 0.19, "Zn 3d": 0.006}}, "structure": {"cell": {"a": 14.117}, "sites": [["La", "16e", 0.0995, 0.0995, 0.0995], ["La", "24f", 0.3102, 0, 0], ["La", "24g", 0.5564, 0.25, 0.25], ["Ir", "16e", 0.8909, 0.8909, 0.8909], ["Zn", "16e", 0.3248, 0.3248, 0.3248]], "relaxed_in": "r²SCAN", "starting_structure": "a calculated one from the Alexandria database"}, "ground_state": {"method": "r²SCAN", "program": "our DFT code", "energy_above_hull_meV_per_atom": 11, "magnetic_order": "none"}, "notes_on_the_results": {"notes": ["Within 1.5 eV of the Fermi level the density of states, per eV and atom and averaged over about 0.1 eV, is highest (2.50) at the upper end of that range. Within 1.5 eV of the Fermi level it is lowest (0.59) at the lower end of that range."]}, "run_times": {"this_property": ["Our DFT code, r²SCAN single point with density of states (24 atoms, 5×5×5 k-mesh, 8×8×8 k-mesh for the density of states): 93 s on 16 vCPUs (Intel Xeon)."]}}